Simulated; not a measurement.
{"formula": "Cs2LiCl3", "space_group": "Cmcm", "property": "refractive index and optical absorption", "method": {"name": "r²SCAN+rVV10 by independent particles, moved to HSE06's gap, without excitons, local fields, phonons or spin–orbit coupling", "program": "dft", "known_error": "In our tests on 54 crystals with direct gaps over 1.2 eV, it missed the refractive index measured below the gap by 3% on average, while Abbe numbers were about a quarter too high, and absorption near the edge was often only half the measured."}, "notes": ["The onsets rest on HSE06's gap, which is too narrow in such halides, and leave out excitons, which lower a real edge and so take back part of that error. In our tests on five, that gap lay from 1.5 eV under the measured edge of absorption to 0.3 above it.", "The remaining notes are on the crystal's structure and ground state.", "The gap of a halide in r²SCAN+rVV10 is typically 25 to 35% too narrow, by our tests."], "structure": {"cell": {"a": 4.174, "b": 23.067, "c": 7.64}, "sites": [["Cs", "4c", 0, 0.0031, 0.25], ["Cs", "4c", 0, 0.8221, 0.25], ["Li", "4c", 0, 0.6483, 0.25], ["Cl", "4c", 0, 0.202, 0.25], ["Cl", "8f", 0, 0.4115, 0.4995]], "relaxed_in": "r²SCAN+rVV10", "starting_structure": "a calculated one from the Materials Project"}, "values": {"refractive_index_at_long_wavelengths": 1.64, "electronic_permittivity": 2.7, "refractive_index_at_589_nm": 1.66, "refractive_index_at_589_nm_by_polarisation": {"along a": 1.66, "along b": 1.67, "along c": 1.66}, "birefringence_at_long_wavelengths": 0.008, "birefringence_at_589_nm": 0.009, "abbe_number": 50, "onset_of_direct_absorption_at_1_per_μm_eV": 6.71, "onset_above_band_gap_eV": 0.08, "onset_of_direct_absorption_at_10_per_μm_eV": 7.42, "direct_absorption_at_589_nm_per_μm": 0, "efficiency_of_an_ideal_solar_cell_0.5_μm_thick_by_direct_absorption_percent": 0.0}, "ground_state": {"method": "r²SCAN+rVV10", "program": "dft", "energy_above_hull_meV_per_atom": 9, "magnetic_order": "none"}, "notes_on_the_results": {"notes": ["Every transition is moved up by 0.75 eV, which makes the least direct gap 6.64 eV, as in HSE06. That is also its band gap, to within 0.02 eV.", "The transition across r²SCAN+rVV10's least direct gap, at Γ, is allowed: its Kane energy 2|p|²/m is 1.34 eV, as a mean over polarisations (0.00 along a, 0.00 along b and 4.0 along c). Another strong transition lies only 0.07 eV higher, and isn't counted.", "The polarisations' onsets lie close together: their spread, from where one reaches 1 per μm to where all do, is 0.08 eV.", "Up to 14 eV, the mean ε₂, smoothed by 0.1 eV, has peaks of 3.8 at 9.0 eV and 3.5 at 10.7 eV."]}, "run_times": {"this_property": ["HSE06 single point with band energies (12 atoms, 36 k-points, bands at 3 k-points): 26 s on 16 vCPUs (Intel Xeon).", "r²SCAN+rVV10 single point with independent-particle optics (12 atoms, 60 k-points, 30-point k-mesh for the optics, 112 bands, k·p interpolation between the k-points): 34 s on 4 vCPUs (Intel Xeon).", "r²SCAN+rVV10 single point with independent-particle optics (12 atoms, 60 k-points, 1 k-point for the optics, 40 empty bands): 24 s on 4 vCPUs (Intel Xeon).", "Together these used 11 vCPU-minutes."]}}